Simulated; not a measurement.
{"material": "amorphous Sc₀.₇Al₀.₃O₁.₅ on GaN", "family": "amorphous insulators on GaN and silicon carbide", "design": {"channel": "GaN", "host": "Sc", "guest": "Al", "share": 0.3, "nitrogen": 0}, "what": "one cell of amorphous Sc₀.₇Al₀.₃O₁.₅", "formula": "Al13Sc31O66", "method": "Quenched from the melt with the learned potential PET-MAD, which also gave the vibrations, and relaxed with its cell in r²SCAN (our DFT code). The gap with vibrations is from one snapshot, so its difference from the gap at rest is noisy. A gap is at Γ. It passes over one filled level for every 20 anions, and up to as many empty ones that are spread over fewer than ten atoms. Our DFT code is version 0.2.0, and VASP is version 6.6.1, in our patched build r10. PET-MAD gives forces in two ways, as the gradient of its energy and by a quicker direct prediction, which needn't agree with it. This cell was quenched with the gradient, and the glasses in the method's own check against measurements with the direct forces. The optical permittivity is from r²SCAN in VASP.", "check_against_measurements": {"summary": "Barriers for holes were compared with 18 photoemission values from three groups, mostly of simple oxides on GaN. A change of insulator within one group's values was 0.63 eV off, against 1.03 eV for predicting no change, but among the metal oxides alone it was hardly better than predicting no change. Barriers for electrons failed the same check (1.6 eV off, no better than no change), and oxynitrides, the interface's own dipole and the other properties are unchecked.", "properties": {"barrier for holes": {"bar": "missed, with an error in a change of 0.63 eV, where 0.5 was allowed and predicting no change gives 1.03", "least_change_taken_as_resolved": "0.65 eV"}}, "failed": {"barrier for electrons": "an error in a change of 1.63 eV, against a bar of 0.50 and 1.60 for predicting no change"}}, "known_limit": "Against 12 measured cases on GaN and SiC, ten of this method's conduction edges were within about 0.8 eV, as often high as low. MgO's was about 3 eV too low, and that of an oxide of Al and Ti 1.5 eV too high. So a change in the barrier for electrons between insulators was no better than predicting none.", "caveats": ["By our own rule, a cell is partly crystallised if its cations' strongest Bragg peak is over half a perfect crystal's. Glassy ones have 0.15 to 0.4 of it, and some lie between.", "The hybrid's gaps of these glasses can miss those of real films by about 2 eV either way. Silica's is 9.9 eV against a measured 8.9 (Afanas'ev and Stesmans, 2000), and MgO's barriers on GaN are 2.3 eV for holes and 0.1 for electrons, against a measured 1.2 and 2.8 (Supardan and colleagues, 2019)."], "quench_ps": 13.8, "partly_crystallised": false, "density_g_cm3": 3.541, "optical_permittivity_zz": 3.822, "gap_ev": {"r2scan": 4.224, "hse06": 5.457, "dielectric_dependent_pbe0": 6.344, "dielectric_dependent_pbe0_with_vibrations": 6.234}, "cations": {"Al": {"anions_around": 4.538, "median_bond_angstrom": 1.799}, "Sc": {"anions_around": 6.032, "median_bond_angstrom": 2.124}}, "largest_force_left_ev_angstrom": 0.046, "structure_from_learned_potential": {"lattice_angstrom": [[10.98, 0.0, 0.0], [0.0, 10.98, 0.0], [0.0, 0.0, 10.98]], "sites_fractional": [["Al", 0.6777, 0.9912, 0.4898], ["O", 0.8211, 0.8339, 0.9831], ["O", 0.6872, 0.1364, 0.406], ["Al", 0.2683, 0.1473, 0.9121], ["O", 0.4844, 0.9057, 0.1202], ["O", 0.7118, 0.3621, 0.4425], ["O", 0.8549, 0.6966, 0.777], ["Sc", 0.501, 0.2915, 0.0842], ["O", 0.3537, 0.3527, 0.214], ["O", 0.1966, 0.3034, 0.449], ["O", 0.8777, 0.7374, 0.3431], ["O", 0.7965, 0.6016, 0.5444], ["O", 0.1042, 0.6548, 0.3856], ["O", 0.5617, 0.3506, 0.9116], ["Sc", 0.0174, 0.023, 0.5317], ["Al", 0.6101, 0.9358, 0.7206], ["Sc", 0.2371, 0.7515, 0.3109], ["O", 0.743, 0.4995, 0.769], ["Al", 0.7278, 0.5229, 0.4211], ["Sc", 0.9096, 0.8647, 0.8091], ["O", 0.725, 0.2603, 0.6642], ["Al", 0.4171, 0.4758, 0.5619], ["Sc", 0.4237, 0.7315, 0.7775], ["O", 0.8206, 0.5198, 0.2911], ["Sc", 0.7173, 0.9966, 0.997], ["O", 0.8579, 0.1072, 0.0183], ["O", 0.2758, 0.4347, 0.644], ["O", 0.6103, 0.0608, 0.6183], ["O", 0.1098, 0.9084, 0.4084], ["Sc", 0.151, 0.7792, 0.5714], ["Sc", 0.5052, 0.7242, 0.1115], ["O", 0.3195, 0.9993, 0.9356], ["O", 0.778, 0.0025, 0.7978], ["O", 0.3119, 0.8103, 0.4726], ["Sc", 0.4802, 0.73, 0.4529], ["Al", 0.4687, 0.9889, 0.9848], ["O", 0.5266, 0.1999, 0.2577], ["Sc", 0.3751, 0.9824, 0.5274], ["O", 0.3299, 0.5566, 0.4388], ["O", 0.301, 0.2135, 0.7744], ["O", 0.9782, 0.9751, 0.1981], ["Sc", 0.1827, 0.5751, 0.7702], ["Al", 0.8142, 0.1543, 0.7564], ["O", 0.4425, 0.5531, 0.0972], ["O", 0.1592, 0.1938, 0.2433], ["Al", 0.6653, 0.2797, 0.3028], ["Sc", 0.3562, 0.2322, 0.3495], ["Sc", 0.1957, 0.315, 0.1022], ["Sc", 0.8529, 0.2979, 0.0426], ["O", 0.969, 0.1756, 0.4032], ["Sc", 0.0154, 0.0359, 0.0281], ["O", 0.5581, 0.1135, 0.038], ["O", 0.6974, 0.8315, 0.6142], ["Sc", 0.6681, 0.6459, 0.6788], ["Sc", 0.2132, 0.8347, 0.974], ["Al", 0.9703, 0.5964, 0.2984], ["O", 0.4139, 0.7076, 0.2733], ["Sc", 0.15, 0.4928, 0.4842], ["O", 0.1627, 0.6634, 0.9442], ["O", 0.2054, 0.4942, 0.0795], ["O", 0.4619, 0.877, 0.6678], ["O", 0.344, 0.2706, 0.9891], ["O", 0.7927, 0.2403, 0.212], ["O", 0.4672, 0.3699, 0.4396], ["O", 0.6881, 0.6761, 0.1192], ["O", 0.0581, 0.9125, 0.9035], ["O", 0.6013, 0.6893, 0.8425], ["O", 0.9335, 0.1413, 0.6501], ["O", 0.1333, 0.1622, 0.9898], ["O", 0.8034, 0.4865, 0.0264], ["O", 0.5526, 0.9131, 0.4158], ["O", 0.5904, 0.5948, 0.387], ["Sc", 0.9209, 0.5263, 0.6943], ["O", 0.4005, 0.1678, 0.5341], ["Sc", 0.8547, 0.8056, 0.1742], ["Sc", 0.2419, 0.2222, 0.6085], ["Sc", 0.7534, 0.6472, 0.9296], ["O", 0.7245, 0.959, 0.1934], ["O", 0.6144, 0.4111, 0.2039], ["Sc", 0.8555, 0.7862, 0.5132], ["Sc", 0.5729, 0.2467, 0.5525], ["O", 0.379, 0.7447, 0.9679], ["O", 0.3491, 0.536, 0.8519], ["O", 0.5194, 0.3793, 0.6745], ["O", 0.5724, 0.936, 0.878], ["O", 0.9883, 0.8617, 0.6265], ["O", 0.0144, 0.3572, 0.0767], ["O", 0.8343, 0.9629, 0.4526], ["Al", 0.6756, 0.3578, 0.7961], ["Sc", 0.4432, 0.5032, 0.2858], ["O", 0.0787, 0.6133, 0.6177], ["O", 0.2472, 0.7466, 0.7247], ["Sc", 0.8631, 0.2723, 0.53], ["O", 0.0454, 0.4419, 0.3284], ["Sc", 0.4024, 0.3658, 0.8189], ["O", 0.9729, 0.6561, 0.145], ["Sc", 0.0354, 0.5335, 0.019], ["Al", 0.726, 0.5236, 0.1621], ["Sc", 0.166, 0.0046, 0.2704], ["Al", 0.313, 0.587, 0.0018], ["O", 0.4893, 0.6222, 0.6179], ["O", 0.2047, 0.8616, 0.1591], ["O", 0.3472, 0.0393, 0.33], ["O", 0.9742, 0.3987, 0.5713], ["Al", 0.0737, 0.2855, 0.345], ["O", 0.7962, 0.2684, 0.8686], ["O", 0.1962, 0.0465, 0.586], ["Sc", 0.8416, 0.0749, 0.282], ["Sc", 0.5362, 0.0138, 0.2535], ["O", 0.0296, 0.4946, 0.8346]]}, "structure_after_r2scan": {"lattice_angstrom": [[10.903, -0.049, 0.084], [-0.049, 10.917, -0.025], [0.084, -0.025, 11.033]], "sites_fractional": [["Al", 0.6746, 0.9811, 0.4908], ["O", 0.8304, 0.8421, 0.9786], ["O", 0.6742, 0.127, 0.3999], ["Al", 0.2624, 0.1397, 0.9259], ["O", 0.4826, 0.912, 0.1211], ["O", 0.7142, 0.3584, 0.4377], ["O", 0.8549, 0.6991, 0.7722], ["Sc", 0.5014, 0.2942, 0.0812], ["O", 0.3536, 0.3552, 0.2199], ["O", 0.1912, 0.307, 0.467], ["O", 0.8811, 0.7399, 0.3362], ["O", 0.7994, 0.6045, 0.5365], ["O", 0.1061, 0.6557, 0.3712], ["O", 0.5565, 0.3533, 0.9091], ["Sc", 0.0175, 0.0248, 0.5181], ["Al", 0.6134, 0.9359, 0.7216], ["Sc", 0.2238, 0.78, 0.3174], ["O", 0.7464, 0.4943, 0.7523], ["Al", 0.7277, 0.5219, 0.4168], ["Sc", 0.9052, 0.8706, 0.796], ["O", 0.7229, 0.2487, 0.6599], ["Al", 0.4199, 0.4683, 0.5697], ["Sc", 0.4371, 0.726, 0.7927], ["O", 0.8216, 0.5199, 0.2865], ["Sc", 0.716, 0.0001, 0.9955], ["O", 0.8646, 0.1071, 0.9894], ["O", 0.2823, 0.4328, 0.659], ["O", 0.5899, 0.0536, 0.611], ["O", 0.1124, 0.9315, 0.384], ["Sc", 0.1685, 0.8138, 0.615], ["Sc", 0.5017, 0.7288, 0.1246], ["O", 0.328, 0.9961, 0.9209], ["O", 0.7687, 0.0057, 0.7844], ["O", 0.3045, 0.8144, 0.4884], ["Sc", 0.4669, 0.7195, 0.4606], ["Al", 0.4712, 0.9874, 0.9825], ["O", 0.5234, 0.2005, 0.2511], ["Sc", 0.3933, 0.9802, 0.5341], ["O", 0.3369, 0.5552, 0.4523], ["O", 0.2627, 0.2174, 0.7901], ["O", 0.9672, 0.9743, 0.1911], ["Sc", 0.1894, 0.5745, 0.7738], ["Al", 0.8205, 0.1579, 0.7576], ["O", 0.443, 0.5552, 0.1057], ["O", 0.1663, 0.206, 0.2616], ["Al", 0.6631, 0.2779, 0.2979], ["Sc", 0.3511, 0.2325, 0.3548], ["Sc", 0.1962, 0.3155, 0.1135], ["Sc", 0.8511, 0.2954, 0.0339], ["O", 0.9608, 0.1817, 0.4038], ["Sc", 0.0068, 0.0126, 0.0201], ["O", 0.5618, 0.1171, 0.0239], ["O", 0.7026, 0.8365, 0.6093], ["Sc", 0.674, 0.6451, 0.6759], ["Sc", 0.2164, 0.8311, 0.957], ["Al", 0.9732, 0.5964, 0.2895], ["O", 0.4012, 0.7123, 0.2825], ["Sc", 0.1518, 0.5074, 0.483], ["O", 0.1644, 0.6572, 0.9496], ["O", 0.2047, 0.4919, 0.0846], ["O", 0.4679, 0.8645, 0.6713], ["O", 0.3397, 0.2676, 0.9939], ["O", 0.7879, 0.2322, 0.2026], ["O", 0.4683, 0.3651, 0.4433], ["O", 0.6895, 0.679, 0.1186], ["O", 0.0621, 0.9097, 0.8797], ["O", 0.6106, 0.6825, 0.8439], ["O", 0.944, 0.1483, 0.6509], ["O", 0.1504, 0.1217, 0.0396], ["O", 0.806, 0.4867, 0.0228], ["O", 0.5468, 0.9055, 0.4177], ["O", 0.5898, 0.595, 0.385], ["Sc", 0.9274, 0.534, 0.6916], ["O", 0.3903, 0.1666, 0.5411], ["Sc", 0.8504, 0.8058, 0.1718], ["Sc", 0.2287, 0.2093, 0.6187], ["Sc", 0.7605, 0.6518, 0.9315], ["O", 0.721, 0.9588, 0.1881], ["O", 0.6162, 0.411, 0.2022], ["Sc", 0.8614, 0.7849, 0.5052], ["Sc", 0.5702, 0.2397, 0.5503], ["O", 0.3841, 0.743, 0.9775], ["O", 0.3543, 0.536, 0.8608], ["O", 0.5207, 0.3695, 0.6784], ["O", 0.5754, 0.9234, 0.8797], ["O", 0.9862, 0.8682, 0.6184], ["O", 0.0189, 0.3447, 0.0589], ["O", 0.8337, 0.9648, 0.4487], ["Al", 0.6678, 0.3573, 0.7876], ["Sc", 0.4412, 0.5042, 0.2896], ["O", 0.0946, 0.6297, 0.6215], ["O", 0.2548, 0.7576, 0.7583], ["Sc", 0.8637, 0.2787, 0.5339], ["O", 0.0483, 0.4433, 0.3239], ["Sc", 0.392, 0.3625, 0.8203], ["O", 0.9672, 0.654, 0.1362], ["Sc", 0.0367, 0.5286, 0.0164], ["Al", 0.7277, 0.5248, 0.1591], ["Sc", 0.1712, 0.0205, 0.2388], ["Al", 0.314, 0.5871, 0.0104], ["O", 0.4943, 0.614, 0.6245], ["O", 0.1999, 0.8645, 0.1437], ["O", 0.3485, 0.0404, 0.3264], ["O", 0.9762, 0.4102, 0.5651], ["Al", 0.0734, 0.2915, 0.3593], ["O", 0.7919, 0.2767, 0.8619], ["O", 0.1951, 0.0238, 0.597], ["Sc", 0.8371, 0.0734, 0.2833], ["Sc", 0.5321, 0.0152, 0.2603], ["O", 0.0311, 0.4972, 0.8308]]}, "run_times": ["r²SCAN and HSE06 on the channel's crystal in our DFT code (4 atoms): 11 s on 16 vCPUs (Intel Xeon).", "melt and quench of the insulator on the channel with PET-MAD, 10 runs (292 atoms): 882 to 1,529 s each on 16 vCPUs (AMD EPYC, Intel Xeon).", "r²SCAN relaxation of the stack in our DFT code, 10 runs (382 atoms): 391 to 1,156 s each on 16 vCPUs (Intel Xeon).", "melt, quench and vibrations of the glass with PET-MAD, on its energy's gradient, 6 runs (110 atoms): 1,768 to 1,846 s each on 4 vCPUs (Intel Xeon).", "r²SCAN relaxation of the glass in our DFT code, 6 runs (110 atoms): 106 to 324 s each on 16 vCPUs (AMD EPYC, Intel Xeon).", "levels of the glass in our DFT code, once with HSE06 and twice with dielectric-dependent PBE0, 6 runs (110 atoms): 231 to 377 s each on 16 vCPUs (AMD EPYC, Intel Xeon)."]}